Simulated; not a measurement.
{"formula": "CoNi2Pt", "space_group": "P4/mmm", "property": "plasma frequency and Fermi velocity", "method": {"name": "r²SCAN", "program": "The DFT code and BoltzTraP2 26.3.1", "known_error": "In our tests on 28 metals, its plasma frequencies missed the measured ones by 13% in the median and were mostly too high, most of all in the magnets Fe and FeSn, at 1.7 and 2.6 times the measured."}, "notes": ["BoltzTraP2 interpolated the bands from 900 irreducible k-points. The sums over the Fermi surface are at 300 K, without spin–orbit coupling. The plasma frequency is Drude's, unscreened. All electrons are taken to have one mean free path λ, which isn't calculated. Correlations that make electrons heavier are left out.", "These are the figures of the magnetic order that is given, and can change much with that order.", "The remaining notes are on the crystal's structure and ground state.", "r²SCAN puts the magnetic metals Cr, Fe and Co too low in energy beside many of their compounds, so one that has been made can seem unstable, most of all where that element is among its competing phases.", "r²SCAN can give a metal moments that are too large, or that the real one lacks, and can choose the wrong order."], "structure": {"cell": {"a": 3.624, "c": 3.658}, "sites": [["Co", "1a", 0, 0, 0], ["Ni", "2e", 0, 0.5, 0.5], ["Pt", "1c", 0.5, 0.5, 0]], "relaxed_in": "r²SCAN", "starting_structure": "a calculated one from the Alexandria database"}, "values": {"plasma_frequency_eV": 6.51, "rms_fermi_velocity_1e5_m_per_s": 4.68, "resistivity_times_mean_free_path_1e-16_ohm_m2": 6.92, "lowest_plasma_frequency_eV": 6.5, "highest_plasma_frequency_eV": 6.51, "resistivity_times_mean_free_path_along_best_axis_1e-16_ohm_m2": 6.87, "resistivity_times_mean_free_path_along_worst_axis_1e-16_ohm_m2": 6.95, "spin_polarisation_of_current_percent": 42}, "ground_state": {"method": "r²SCAN", "program": "dft", "energy_above_hull_meV_per_atom": 14, "magnetic_order": "ferromagnetic"}, "notes_on_the_results": {"notes": ["The plasma frequency is 6.51 eV in the ab plane and 6.50 along c, with a root mean square of 6.51.", "The resistivity times λ is 6.95 × 10⁻¹⁶ Ω m² in the ab plane and 6.87 along c, with a harmonic mean of 6.92.", "The mean plasma frequency is 5.48 eV for the majority spin and 3.51 eV for the minority spin, which add in squares. In these sums the two spins have 0.15 and 0.74 states per eV and atom, with root-mean-square velocities of 9.69 and 2.77 × 10⁵ m/s. With one relaxation time, the current's spin polarisation is 42%, in favour of the majority spin."]}, "run_times": {"this_property": ["r²SCAN single point with band energies (4 atoms, 4,212 k-points, bands at 150 k-points, spin-polarised): 26 s on 4 vCPUs (AMD EPYC).", "r²SCAN single point with band energies, 5 runs (4 atoms, 4,212 k-points, spin-polarised): from 9 s (bands at 364 k-points) to 18 s (bands at 320 k-points) on 16 vCPUs, summing to 72 s.", "BoltzTraP2, band interpolation and Boltzmann transport, 3 runs (4 atoms, 13 bands): from 16 s (364 irreducible k-points) to 23 s (900 irreducible k-points) on 4 vCPUs (AMD EPYC), summing to 56 s.", "Together these used 25 vCPU-minutes."]}}